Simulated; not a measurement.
{"material": "amorphous Si₅₂B₄₈ oxynitride with 6% N", "family": "silicate glasses and oxynitrides", "design": {"base": "Si", "second": "B", "second_percent": 48, "third": null, "third_percent": 0, "fourth": null, "fourth_percent": 0, "nitrogen": 6}, "nominal_atomic_percent": {"B": 17.72, "N": 3.78, "O": 59.3, "Si": 19.2}, "method": "One cell of this glass, which learned potentials quenched from the melt and DFT then relaxed. One cell's values scatter about the glass's. Springs kept the hot anions from pairing. So fast a quench leaves more disorder than a real glass has, and the composition may really crystallise or unmix. VASP then calculated the cells in r²SCAN+rVV10 at one k-point, without spin. A cell counts as relaxed if no force is over 0.15 eV/Å. A learned potential proposes how the ions follow a strain or a field, and directions in which it slides are pinned. That can leave one cell's modulus a fifth too high. The moduli are Voigt's averages, an upper bound. Neighbours are counted within 1.32 times the cation's usual distance to its three nearest anions, and their means are over the cations. The mean bond length averages each kind of bond's median. The formation energy is from the elements' crystals and molecules, whose runs had their own cutoff and k-meshes, with no correction. The electrons' responses are plain r²SCAN's. The spectrum is of independent electrons on a finer mesh, with the empty bands raised by HSE06's shift. Tauc's line is fitted where α is 30,000 to 200,000 per cm, and no gap is given where it ends well below the cells' lowest transitions. The index is at 633 nm, from ε∞ in a finite field, with that spectrum's dispersion.", "check_against_measurements": {"summary": "Against measurements on dense films and bulk glasses of oxides and oxynitrides, this method's mean error, and its root-mean-square error in a change, were: density 1% low and 5% (45 cases); Young's modulus 18% low and 21% (29 cases); index 1% high and 3% (34 cases); dielectric constant κ 3% low and 37% (76 cases); Tauc gap 13% low and 23% (31 cases, and 1 with no value). Over amorphous materials of all sorts, they were 1% high and 2% for 50 bond lengths, and 1% high and 13% for 53 coordination numbers. No formation energy or thermal conductivity was compared.", "properties": {"density": {"bar": "met", "least_change_taken_as_resolved": "12%"}, "Young's modulus": {"bar": "missed, with an error in a change of 21% (23% among films), against a bar of 11% and 64% for predicting no change", "least_change_taken_as_resolved": "26%"}, "refractive index": {"bar": "missed, with an error in a change of 4.1% among films, against a bar of 3.5% and 19% for predicting no change", "least_change_taken_as_resolved": "7%"}, "dielectric constant κ": {"bar": "missed, with an error in a change of 37% (45% among films), against a bar of 15% and 90% for predicting no change", "least_change_taken_as_resolved": "57%"}, "Tauc gap": {"bar": "missed, with an error in a change of 23%, against a bar of 9% and 39% for predicting no change", "least_change_taken_as_resolved": "26%"}, "mean bond length": {"bar": "missed, with an error in a change of 2.7% among films, against a bar of 2% and 22% for predicting no change", "least_change_taken_as_resolved": "4%"}, "mean coordination number": {"bar": "missed, with an error in a change of 13% (15% among films), against a bar of 10% and 69% for predicting no change", "least_change_taken_as_resolved": "17%"}}}, "caution": "Some of these results are doubtful; see the notes after them.", "atoms_in_the_cell": {"B": 18, "N": 4, "O": 61, "Si": 20}, "density_g_per_cm3": 2.094, "youngs_modulus_gpa": 39.988, "mean_coordination": 3.5, "mean_bond_length_angstrom": 1.524, "formation_energy_ev_per_atom": -2.656, "static_dielectric_constant": 3.71, "refractive_index": 1.488, "tauc_gap_ev": 7.254, "bulk_modulus_gpa": 31.556, "shear_modulus_gpa": 15.514, "electronic_dielectric_constant": 2.188, "hse06_gap_between_levels_at_gamma_ev": 6.538, "failures": [], "structure_from_the_learned_potential": {"cubic_cell_side_angstrom": 11.24, "positions_angstrom": {"B": [[1.518, 0.917, 7.853], [4.111, 1.459, 0.052], [3.243, 6.827, 4.006], [9.155, 3.16, 7.098], [10.048, 2.862, 9.559], [4.452, 6.084, 0.313], [2.189, 9.238, 6.555], [4.715, 4.797, 7.947], [6.847, 5.883, 8.553], [5.714, 0.477, 7.855], [10.036, 3.658, 0.635], [8.055, 10.904, 10.607], [6.901, 1.937, 3.085], [3.458, 3.849, 10.806], [6.369, 5.195, 1.32], [5.545, 10.546, 11.059], [6.898, 4.31, 3.639], [2.698, 2.581, 4.698]], "N": [[2.239, 2.151, 8.142], [5.47, 5.565, 8.621], [9.36, 2.451, 8.36], [9.354, 3.58, 10.585]], "O": [[6.516, 3.006, 3.83], [6.855, 10.262, 10.771], [4.014, 4.782, 0.372], [0.802, 4.528, 8.124], [5.114, 0.601, 10.936], [10.698, 11.19, 4.631], [8.421, 0.731, 0.16], [10.11, 6.229, 7.728], [9.919, 11.234, 2.149], [5.767, 8.567, 5.659], [1.181, 0.537, 2.64], [8.947, 10.472, 9.663], [3.641, 7.102, 11.176], [4.53, 7.198, 3.793], [10.41, 4.87, 1.115], [6.068, 0.874, 2.862], [7.806, 2.956, 6.773], [10.249, 2.479, 1.301], [7.128, 4.309, 0.607], [11.126, 9.162, 9.12], [0.314, 9.331, 2.966], [10.024, 3.955, 6.434], [2.973, 5.563, 4.438], [0.991, 9.56, 5.975], [2.161, 7.65, 3.807], [7.805, 4.95, 4.429], [3.363, 9.532, 5.943], [2.541, 8.844, 1.57], [4.695, 9.528, 0.136], [9.56, 6.396, 3.078], [7.019, 0.729, 8.169], [8.131, 1.942, 2.523], [3.66, 11.071, 3.15], [7.202, 7.43, 3.711], [5.3, 10.416, 7.654], [1.601, 11.11, 8.718], [5.728, 9.488, 3.17], [2.266, 9.179, 10.33], [7.382, 6.433, 7.424], [0.876, 0.848, 6.654], [3.134, 1.189, 0.976], [6.276, 5.033, 2.655], [3.487, 1.977, 5.635], [3.943, 3.992, 7.287], [10.05, 10.623, 7.185], [5.341, 11.088, 5.187], [1.736, 3.441, 5.136], [0.153, 2.586, 9.741], [8.846, 8.489, 7.906], [2.2, 8.701, 7.812], [9.015, 7.095, 5.55], [7.724, 5.569, 9.575], [2.881, 2.344, 3.368], [0.648, 5.716, 5.811], [0.577, 4.951, 3.316], [0.54, 7.046, 1.777], [4.108, 2.653, 10.657], [4.874, 1.545, 7.757], [6.95, 3.049, 9.463], [5.73, 6.28, 0.75], [2.327, 4.116, 10.108]], "Si": [[9.721, 9.698, 8.487], [9.171, 1.262, 1.494], [1.399, 3.341, 9.032], [7.755, 4.158, 10.363], [2.718, 0.973, 2.515], [11.231, 10.834, 6.104], [7.65, 2.222, 8.263], [5.206, 10.966, 3.577], [3.334, 8.669, 0.176], [11.166, 10.883, 3.103], [5.814, 8.138, 4.071], [10.877, 5.817, 2.335], [1.455, 9.51, 9.011], [4.939, 9.861, 6.175], [1.47, 4.956, 4.647], [1.387, 8.229, 2.505], [8.398, 6.462, 4.2], [11.027, 5.105, 7.031], [8.839, 7.067, 7.162], [3.622, 2.383, 7.2]]}}, "structure_relaxed_by_dft": {"cubic_cell_side_angstrom": 11.234, "positions_angstrom": {"B": [[1.524, 0.931, 7.848], [4.129, 1.455, 0.034], [3.243, 6.815, 4.019], [9.156, 3.119, 7.082], [10.041, 2.846, 9.543], [4.452, 6.09, 0.322], [2.186, 9.239, 6.547], [4.71, 4.847, 7.955], [6.797, 5.915, 8.555], [5.707, 0.456, 7.881], [10.028, 3.673, 0.607], [8.054, 10.896, 10.593], [6.902, 1.923, 3.095], [3.465, 3.855, 10.801], [6.37, 5.191, 1.332], [5.545, 10.529, 11.04], [6.901, 4.293, 3.662], [2.709, 2.583, 4.701]], "N": [[2.251, 2.164, 8.138], [5.409, 5.66, 8.647], [9.352, 2.414, 8.351], [9.35, 3.595, 10.549]], "O": [[6.527, 2.986, 3.857], [6.859, 10.245, 10.773], [4.022, 4.779, 0.386], [0.797, 4.528, 8.113], [5.115, 0.589, 10.879], [10.697, 11.212, 4.612], [8.412, 0.737, 0.145], [10.075, 6.201, 7.722], [9.924, 0.007, 2.125], [5.774, 8.54, 5.673], [1.193, 0.547, 2.619], [8.94, 10.484, 9.64], [3.638, 7.101, 11.165], [4.533, 7.173, 3.809], [10.397, 4.884, 1.098], [6.074, 0.855, 2.883], [7.795, 2.922, 6.757], [10.239, 2.488, 1.266], [7.127, 4.314, 0.6], [11.117, 9.175, 9.104], [0.325, 9.342, 2.97], [10.024, 3.921, 6.423], [2.956, 5.549, 4.448], [0.998, 9.591, 5.961], [2.166, 7.648, 3.816], [7.806, 4.946, 4.45], [3.371, 9.524, 5.947], [2.549, 8.839, 1.576], [4.687, 9.528, 0.146], [9.562, 6.383, 3.084], [7.015, 0.711, 8.195], [8.123, 1.944, 2.505], [3.657, 11.071, 3.178], [7.199, 7.417, 3.703], [5.288, 10.391, 7.678], [1.625, 11.099, 8.686], [5.714, 9.471, 3.187], [2.263, 9.177, 10.324], [7.352, 6.426, 7.411], [0.851, 0.876, 6.662], [3.178, 1.186, 0.985], [6.285, 5.004, 2.664], [3.508, 1.993, 5.642], [3.989, 3.995, 7.296], [10.025, 10.611, 7.154], [5.358, 11.068, 5.213], [1.725, 3.424, 5.136], [0.158, 2.585, 9.73], [8.833, 8.476, 7.91], [2.183, 8.683, 7.798], [9.005, 7.104, 5.549], [7.683, 5.591, 9.57], [2.897, 2.35, 3.368], [0.621, 5.707, 5.794], [0.579, 4.93, 3.295], [0.548, 7.047, 1.787], [4.109, 2.657, 10.647], [4.876, 1.527, 7.768], [6.943, 3.069, 9.437], [5.722, 6.284, 0.78], [2.337, 4.127, 10.092]], "Si": [[9.709, 9.698, 8.471], [9.166, 1.273, 1.475], [1.402, 3.347, 9.024], [7.75, 4.176, 10.347], [2.733, 0.98, 2.515], [11.218, 10.853, 6.09], [7.641, 2.209, 8.255], [5.205, 10.952, 3.602], [3.329, 8.667, 0.175], [11.168, 10.896, 3.086], [5.812, 8.119, 4.082], [10.873, 5.813, 2.324], [1.458, 9.506, 9.001], [4.945, 9.836, 6.194], [1.453, 4.935, 4.641], [1.394, 8.231, 2.516], [8.398, 6.456, 4.201], [11.005, 5.089, 7.02], [8.815, 7.056, 7.16], [3.642, 2.388, 7.21]]}}, "notes_on_the_results": {"known_limit": "Over the 6 cells of amorphous Si₅₂B₄₈ oxynitride with 6% N, 7 of the 107 B atoms have only two neighbours. The learned potential's fast quench often leaves such atoms, so boron's coordination here, and the properties that depend on it, needn't be a real glass's."}, "run_times": ["melt and quench on the learned potential PET-MAD-S 1.6 (with VASP's single points, to correct its pressure), 6 runs (98 to 103 atoms): 4,568 to 5,568 s each on 4 vCPUs (AMD EPYC).", "r²SCAN+rVV10 relaxation in VASP, 6 runs (98 to 103 atoms): 190 to 791 s each on 16 vCPUs (AMD EPYC, Intel Xeon).", "r²SCAN response to a field in VASP, 4 runs (100 to 103 atoms): 730 to 1,499 s each on 16 vCPUs (AMD EPYC, Intel Xeon).", "r²SCAN+rVV10 force constants in VASP, 4 runs (100 to 103 atoms): 263 to 546 s each on 16 vCPUs (AMD EPYC, Intel Xeon).", "r²SCAN+rVV10 elastic constants in VASP, 6 runs (98 to 103 atoms): 450 to 1,383 s each on 16 vCPUs (AMD EPYC, Intel Xeon).", "HSE06 levels in VASP, 4 runs (100 to 103 atoms): 90 to 165 s each on 16 vCPUs (Intel Xeon).", "r²SCAN optical spectrum in VASP, 4 runs (100 to 103 atoms): 399 to 510 s each on 16 vCPUs (AMD EPYC, Intel Xeon).", "r²SCAN response to a field in VASP (again, by damped steps, as the Born charges had missed their sum rule), 3 runs (100 to 103 atoms): 1,089 to 1,870 s each on 16 vCPUs (AMD EPYC, Intel Xeon)."]}